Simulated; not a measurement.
{"formula": "CrWF6", "space_group": "R-3", "property": "lattice thermal conductivity", "of": {"temperature_K": 300}, "method": {"name": "the phonons' Boltzmann equation with three-phonon, four-phonon and isotope scattering but none by spins, and wave-like tunnelling between branches, on forces from r²SCAN+U", "program": "The DFT code, phono3py 4.13 and FourPhonon 1.3, with our own scripts for the force constants", "known_error": "In our test of r²SCAN near 300 K on 44 crystals that are bonded in three dimensions, it lay typically 13% above single crystals' measured values and 50% above polycrystals', and one in ten was off by a factor of 2. None of those was a metal or a magnet, or held hydrogen."}, "notes": ["Cr and W are ordered here on sites with like surroundings, over which a real sample may mix them at random. The conductivity is the ordered model's. Scattering by disorder is left out, so the disordered alloy's may be several times lower, above all where it mixes unlike masses.", "The conductivity is a mean over directions, for the perfect lattice as it is at 0 K, whether or not that survives to this temperature.", "The force constants were fitted to the forces in 170 randomly displaced supercells, with Born charges found by perturbation theory with PBEsol+U, on the crystal as relaxed in that, with a U of 2.8 eV on Cr and 6.2 eV on W.", "The forces are those of the ferrimagnetic state that was calculated, at 0 K. Heat that the spins carry is left out, and so is their scattering of phonons. That scattering would lower the lattice's part, above all where the spins are disordered. In our test at 300 K, MnF₂, MnO and MnTe, and NiO and Fe₂O₃ with a U, came out at 0.7 to 1.4 times their measured conductivities, but Cr₂O₃ at 3.4 times.", "The strongest bonds set the cubic forces' share, which says little of a loosely held atom.", "The carriers' medians are weighted by the heat that each mode carries, and that of the free path needn't be the product of the other two. These medians follow whichever modes still carry the heat, so more scattering can raise them.", "Branches are counted from the lowest at each wavevector.", "The phonons' mesh has 1,089 wavevectors, and a listed mode's share of the heat is that of all its equivalent wavevectors together. The modes nearest Γ also stand for the longer waves that the mesh misses, so their shares, and those of the lowest frequencies, depend on the mesh.", "Tunnelling between branches is in the conductivity, and is left out of the shares of the heat and of the medians.", "The heat capacity and the diffusivity too are the vibrations' alone.", "Wavevectors q are in the reciprocal axes of the conventional cell.", "The values leave out spin–orbit coupling.", "The remaining notes are on the crystal's structure and ground state.", "The gap in r²SCAN+U may be too narrow, but a U on Mo or W can also open a gap in a crystal that is really a metal.", "The magnetic orders were compared without spin–orbit coupling, which is strong on W, and can change which is lowest.", "r²SCAN+U can choose the wrong magnetic order, or give one to a crystal that really has none."], "caution": "The crystal's structure or ground state is in some doubt; see the notes after the results.", "values": {"conductivity_W_per_m_K": 9.2, "conductivity_by_axis_W_per_m_K": {"a": 8.2, "b": 8.2, "c": 11}, "isotopically_pure_conductivity_W_per_m_K": 9.2, "conductivity_in_100_nm_grains_W_per_m_K": 6.3, "conductivity_by_axis_within_one_100_nm_grain_W_per_m_K": {"a": 5.7, "b": 5.7, "c": 7.5}, "frequency_below_which_heat_is_carried_in_100_nm_grains_cm-1": {"50%": 64, "90%": 162}, "percent_of_heat_by_the_lowest_three_branches_in_100_nm_grains": 85, "lattice_thermal_diffusivity_mm2_per_s": 3.5, "isochoric_heat_capacity_MJ_per_m3_K": 2.62, "heat_carriers": {"median_free_path_nm": 35, "median_speed_km_per_s": 3.4, "median_lifetime_ps": 10, "percent_of_heat_capacity_that_carries_half_the_heat": 1.8}, "frequency_below_which_heat_is_carried_cm-1": {"50%": 53, "90%": 126}, "percent_of_heat_by_frequency_cm-1": {"0 to 20": 12, "20 to 40": 24, "40 to 60": 23, "60 to 80": 18, "80 to 100": 10, "100 to 120": 3, "120 to 140": 1, "140 to 160": 2, "160 to 180": 2, "180 to 200": 1, "over 200": 4}, "percent_of_heat_by_branch": {"1": 37, "2": 35, "3": 18, "4": 1, "5": 1, "6": 1, "7 to 24": 7}, "modes_that_carry_the_most_heat": [{"branch": 2, "at": "q = (1/11, 0, 0)", "equivalent_wavevectors": 6, "frequency_cm-1": 18, "speed_km_per_s": 4.1, "lifetime_ps": 64, "percent_of_heat": 4.4}, {"branch": 1, "at": "q = (1/11, 0, 0)", "equivalent_wavevectors": 6, "frequency_cm-1": 13, "speed_km_per_s": 3.6, "lifetime_ps": 80, "percent_of_heat": 4.3}, {"branch": 2, "at": "q = (0, 1/11, 1/3)", "equivalent_wavevectors": 6, "frequency_cm-1": 21, "speed_km_per_s": 3.6, "lifetime_ps": 56, "percent_of_heat": 3.0}, {"branch": 3, "at": "q = (1/11, 0, 0)", "equivalent_wavevectors": 6, "frequency_cm-1": 27, "speed_km_per_s": 4.6, "lifetime_ps": 32, "percent_of_heat": 2.8}, {"branch": 1, "at": "q = (0, 1/11, 1/3)", "equivalent_wavevectors": 6, "frequency_cm-1": 17, "speed_km_per_s": 2.5, "lifetime_ps": 54, "percent_of_heat": 1.4}, {"branch": 3, "at": "q = (1/11, 0, 1/3)", "equivalent_wavevectors": 6, "frequency_cm-1": 42, "speed_km_per_s": 4.5, "lifetime_ps": 15, "percent_of_heat": 1.2}, {"branch": 2, "at": "q = (1/11, 0, 1/3)", "equivalent_wavevectors": 6, "frequency_cm-1": 35, "speed_km_per_s": 4.2, "lifetime_ps": 16, "percent_of_heat": 1.2}, {"branch": 2, "at": "q = (2/11, −1/11, 1/3)", "equivalent_wavevectors": 6, "frequency_cm-1": 37, "speed_km_per_s": 4.3, "lifetime_ps": 20, "percent_of_heat": 1.2}], "heat_capacity_weighted_anharmonic_linewidth_percent_of_frequency": 2.3, "cubic_forces_at_classical_thermal_displacements_percent_of_harmonic": 18, "four_phonon_percent_of_heat_carrying_phonons_scattering": 10, "tunnelling_percent_of_conductivity": 3}, "structure": {"cell": {"a": 5.065, "c": 13.957}, "sites": [["Cr", "3a", 0, 0, 0], ["W", "3b", 0, 0, 0.5], ["F", "18f", 0.0159, 0.3715, 0.7463]], "relaxed_in": "r²SCAN+U (U = 1 eV on Cr and 3 eV on W)", "starting_structure": "a calculated one from the Alexandria database"}, "ground_state": {"method": "r²SCAN+U", "program": "dft", "energy_above_hull_meV_per_atom": 0, "magnetic_order": "ferrimagnetic", "kind_of_order_is_decided_in_this_method": false}, "notes_on_the_results": {"notes": ["The conductivity would be 11% higher without four-phonon scattering, and 1% lower in the relaxation-time approximation.", "Our own correction for the longest sound waves, which phono3py's mesh samples poorly, gives 9% of the conductivity.", "The grains' walls are taken to scatter every phonon. The conductivity in grains includes 0.27 W/(m K) of tunnelling, which was calculated again with the walls' scattering added to the modes' widths. The values by axis within one grain include tunnelling.", "By the fitted force constants, the lowest optical mode at Γ is 138 cm⁻¹, with 100% of its kinetic energy on F; and the lowest mode of the waves that double the cell, at q = (0, 1/2, 1), is 69 cm⁻¹, with 63% of its kinetic energy on W, 24% on F and 14% on Cr. A mode can be low because its atoms are heavy, so these shares needn't show which atom is held most loosely.", "A separate calculation of its harmonic spectrum, by frozen waves, found no imaginary mode at its own wavevectors.", "The remaining notes are on the crystal's structure and ground state.", "The magnetic order is undecided, since the lowest states are too close to rank with confidence."]}, "run_times": {"this_property": ["Drawing of randomly displaced supercells: 2 s on 4 vCPUs (AMD EPYC).", "r²SCAN+U single point, 114 runs (spin-polarised): from 8 s (32 atoms, 12 k-points) to 26 s (40 atoms, 16 k-points) on 16 vCPUs, summing to 26 min.", "r²SCAN+U single point, 60 runs (spin-polarised): from 14 s (24 atoms, 12 k-points) to 34 s (40 atoms, 6 k-points) on 4 vCPUs (AMD EPYC), summing to 24 min.", "PBEsol+U single point, 2 runs (8 atoms, spin-polarised): 6 s (98 k-points) and 12 s (432 k-points) on 4 vCPUs (AMD EPYC).", "PBEsol+U relaxation (8 atoms, 98 k-points, spin-polarised, 6 steps): 11 s on 4 vCPUs (AMD EPYC).", "PBEsol+U single point with band energies, 2 runs (8 atoms, 432 k-points, spin-polarised): 13 s (bands at 28 k-points) and 17 s (bands at 92 k-points) on 4 vCPUs (AMD EPYC).", "PBEsol+U DFPT permittivity and Born charges with their ground state (8 atoms, 98 k-points, further k-points of its own for the field's response, spin-polarised): 13 s on 16 vCPUs (AMD EPYC).", "phono3py and FourPhonon, phonon Boltzmann transport with three-phonon scattering and randomly sampled four-phonon processes, after a fit of force constants to given forces (8 atoms, 1,089 three-phonon q-points): 3.7 min on 16 vCPUs (AMD EPYC).", "Together these used 9.6 vCPU-hours."]}}